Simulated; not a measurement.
{"film": "amorphous HfO₂", "guest": "Ca", "method": "Plane-wave PAW DFT in our DFT code, at Γ, in fixed periodic cells with one added atom of the guest. Many starts were proposed by a learned potential, and r²SCAN found every structure here, with a cutoff of 330 eV, coarse grids and a held total spin. Energies are single points at those structures, with a free spin and the program's search for lower electronic states, in r²SCAN, r²SCAN+rVV10 and PBEsol at 570 eV, and in HSE06 and DD-PBE0 at 510 eV. (The cutoffs are smooth, and the program's warnings quote their upper ends, 10% higher.) Another method may prefer another site, spin or path than r²SCAN's. DD-PBE0 is PBE0 with 1/ε∞ of exact exchange, here 0.23. A full shell with a wide gap was tested for a magnetic state only in r²SCAN. There is no spin–orbit coupling, and no thermal or zero-point term. A cell's highest filled and lowest empty Kohn–Sham levels are given where they lie at the guest, shifted for its images, which can put them outside the gap.", "cells": "The film is modelled by 6 periodic cells, with no surface, which were chosen from 12 for a low energy and a wide gap. First the learned potential PET-MAD-S 1.6 quenched them from the melt at a median rate of about 70 K/ps, with springs to keep hot anions from pairing. r²SCAN, in an earlier build of our DFT code, then aged each by keeping whichever of over 100 local disturbances lowered it, and r²SCAN+rVV10 relaxed it to zero stress. This record uses 4 of them.", "check_against_measurements": "We found no measured energy of solution or charge level to check these against. Ten ions' bonds in silica, two silicate glasses and As₂Se₃ were a mean of 3.7% from those in X-ray absorption, and mostly too long, which missed our mark of 3%. The measured ions have compensating charges nearby, which these lack, and six are in a glass of another composition.", "known_errors": "Cells scatter by a median 0.14 eV, and in 10 trials another seed's first search moved the stablest energy by a mean of 0.15 eV (each about 6% of a typical one), and at worst by 0.65 eV. In cells four times as large, 9 energies at charge +1 moved by a mean of 0.02 eV (about 1%), 16 at +2 by 0.10 eV (2%), and 10 at higher charges by 0.25 eV (5%), and at worst by 0.53 eV. About a tenth of charged sites have a potential that is centred away from the guest, and can be further off. VASP's r²SCAN, at the same structures, differed from 21 energies of solution by a mean of 0.04 eV (1.5%). A search twice as hard found a site over 0.1 eV lower for 16 of 81 charges, and ended that much higher for 3. Real films have rarer and deeper sites, and other defects, than a few small cells do, and their density may differ.", "film_alone": {"atoms_in_a_cell": {"Hf": 36, "O": 72}, "density_g_per_cm3": 9.71, "r²SCAN_permittivity_at_Γ_as_a_median_of_three_cells": {"static": 19.0, "optical": 4.43}, "gap_at_Γ_eV": {"r²SCAN": 4.46, "r²SCAN+rVV10": 4.43, "PBEsol": 3.91, "HSE06": 5.57, "DD-PBE0": 6.14}}, "definitions": "An energy of solution is that of moving one atom from its own crystal (fcc Ca, relaxed in each semilocal method on a dense mesh), or from the vacuum, to the lowest site found in a cell. Any electrons go to or from the middle of that method's gap. A real contact sets another Fermi level, and each eV higher adds the charge × 1 eV, so a negative energy needn't mean that the metal dissolves. A charge is the whole cell's, and needn't be the guest's oxidation state. Its images are corrected by Kumagai and Oba's scheme. Charges from 0 to +2 were tried. A learned potential relaxed over 100 starts in a cell, in its voids and its bonds, and at each charge r²SCAN relaxed the lowest few and some others. In cell 1 r²SCAN also started from low sites found there for Ru, Mo, Nb and Cd. In cell 2 r²SCAN also started from low sites found there for Tl, Cd and V. In cell 3 r²SCAN also started from low sites found there for Ag, Ba and Mo. In cell 4 r²SCAN also started from low sites found there for Pb, In and Sn. The guest replaces no atom, so a slow reaction with the film could end lower. A charge has values only if r²SCAN leaves no loose electron, hole or spin in the film in at least half of the cells, though the film's own bonds may take up or give a pair of electrons. A level under 0 or over the gap lies in a band. Two of the film's atoms count as bonded up to 0.33 Å over their covalent radii's sum, unless both are Si, Ge, B or P and they share two or more N, O or C neighbours. A bond is listed as broken or made only if their distance also changes by over 0.5 Å, and a metal's contacts with metals, Si or Ge aren't listed.", "stablest_charge_at_mid-gap": {"r²SCAN": "+2", "r²SCAN+rVV10": "+2", "PBEsol": "+2", "HSE06": "+2", "DD-PBE0": "+2"}, "its_mean_energy_of_solution_eV": {"from_its_crystal": {"r²SCAN": -4.16, "r²SCAN+rVV10": -4.43, "PBEsol": -4.12}, "from_the_free_atom": {"r²SCAN": -6.27, "r²SCAN+rVV10": -6.67, "PBEsol": -6.22, "HSE06": -6.06, "DD-PBE0": -6.04}}, "methods_agree_on": {"the_sign_from_its_crystal": true, "the_sign_from_the_free_atom": true}, "by_charge": {"+2": {"mean_from_its_crystal_eV": {"r²SCAN": -4.16, "r²SCAN+rVV10": -4.43, "PBEsol": -4.12}, "mean_from_the_free_atom_eV": {"r²SCAN": -6.27, "r²SCAN+rVV10": -6.67, "PBEsol": -6.22, "HSE06": -6.06, "DD-PBE0": -6.04}, "r²SCAN_lowest_sites": {"cell 1": {"from_its_crystal_eV": -2.88, "charge_correction_in_that_eV": 0.4, "film's_bonds_changed": {"broken": {"Hf–O": 10}, "made": {"Hf–O": 8}}, "neighbours_Å": "O 2.17, O 2.33, O 2.38, O 2.42, O 2.50, O 2.68, O 2.69", "guest's_Bader_charge_e": 1.57, "cell's_moment_μB": 0, "atoms_within_3.6_Å_of_the_guest_xyz": "O 1.60 -1.07 1.02; O 1.12 -0.69 -1.93; O -1.12 -1.71 1.21; O -2.29 0.78 0.02; O 0.39 1.98 -1.49; O -1.23 -1.90 -1.44; O 1.20 1.81 1.59; Hf -1.64 2.20 -1.20; Hf 0.53 -1.71 2.56; O -1.85 0.21 -2.53; O 3.17 0.49 -0.18; O -0.83 3.07 0.52; Hf 2.84 -1.41 -0.89; Hf -0.79 -3.33 -0.05; Hf -3.15 -1.09 -0.96; Hf 1.78 1.08 -2.83; Hf 1.22 3.30 -0.06"}, "cell 2": {"from_its_crystal_eV": -4.92, "charge_correction_in_that_eV": 0.27, "film's_bonds_changed": {"broken": {"Hf–O": 20}, "made": {"Hf–O": 21}}, "neighbours_Å": "O 2.21, O 2.24, O 2.30, O 2.38, O 2.48, O 2.57, O 2.79", "guest's_Bader_charge_e": 1.6, "cell's_moment_μB": 0, "atoms_within_3.6_Å_of_the_guest_xyz": "O 0.02 -1.86 1.19; O -1.94 0.60 -0.95; O 0.80 1.79 1.20; O -0.37 -1.75 -1.57; O 2.25 -1.03 0.11; O 1.62 0.46 -1.94; O -0.92 0.57 2.58; Hf 0.74 -0.99 -3.03; Hf 1.92 -1.59 2.13; Hf -0.74 2.59 2.15; Hf 3.42 0.60 -0.38; Hf -2.14 2.62 -0.93; O -2.69 1.85 1.36; Hf 0.55 -3.47 -0.56; O -3.22 -1.20 1.07"}, "cell 3": {"from_its_crystal_eV": -3.98, "charge_correction_in_that_eV": 0.44, "film's_bonds_changed": "none", "neighbours_Å": "O 2.30, O 2.33, O 2.46, O 2.49, O 2.64, O 2.73, O 2.75", "guest's_Bader_charge_e": 1.62, "cell's_moment_μB": 0, "atoms_within_3.6_Å_of_the_guest_xyz": "O 0.80 -2.10 0.45; O -1.68 -1.13 1.16; O -1.71 -0.57 -1.68; O 0.72 0.75 -2.27; O 1.16 0.65 2.28; O 0.44 2.68 0.33; O -1.31 1.26 2.06; O 2.59 1.78 -0.52; Hf 1.01 2.58 -1.70; Hf 0.03 -2.19 2.49; Hf 2.28 2.14 1.46; Hf -3.04 -1.72 -0.22; Hf -2.68 1.34 -1.82; O -1.09 2.66 -2.09"}, "cell 4": {"from_its_crystal_eV": -4.88, "charge_correction_in_that_eV": 0.36, "film's_bonds_changed": {"broken": {"Hf–O": 15}, "made": {"Hf–O": 16}}, "neighbours_Å": "O 2.21, O 2.24, O 2.37, O 2.53, O 2.54, O 2.81", "guest's_Bader_charge_e": 1.62, "cell's_moment_μB": 0, "atoms_within_3.6_Å_of_the_guest_xyz": "O 1.87 -0.25 -1.15; O -1.20 1.69 -0.83; O -1.02 -1.84 -1.10; O 1.32 2.15 0.17; O -0.77 -1.91 1.48; O 1.75 -1.03 1.95; O -1.27 0.34 2.81; Hf 0.99 -2.89 1.25; Hf -0.37 3.39 -0.11; Hf 2.86 1.62 -1.18; Hf -2.30 -2.71 0.23; Hf 0.96 0.17 3.44"}}}}, "charges_with_no_value": {"0": "In r²SCAN an electron lies in the film, away from the guest, in most or all of the cells.", "+1": "In r²SCAN an electron lies in the film, away from the guest, in most or all of the cells."}, "doubts": ["Some of these results are doubtful; see the notes after them."], "notes_on_the_results": {"doubts": ["At charge +2, the cells' sites rank quite differently in PBEsol than in r²SCAN, so the mean there is probably too high, and its levels unsure."]}, "run_times": ["the guest's starting places, by geometry alone, 4 runs: 5 to 6 s each on 4 vCPUs (AMD EPYC 9755).", "relaxations with a learned potential, and not DFT, 24 runs (109 atoms): 5 to 24 s each on one shared H100.", "relaxations at each charge, in r²SCAN at the searches' cutoff, in our DFT code, 4 runs (109 atoms): 33 to 43 s each on one H100.", "relaxations at each charge, in r²SCAN at the searches' cutoff, in our DFT code, 6 runs (109 atoms): 2 to 427 s each on 4 vCPUs (AMD EPYC, AMD EPYC 9755).", "relaxations of the film with the guest taken out, in r²SCAN at the searches' cutoff, in our DFT code, 6 runs (108 atoms): 80 to 461 s each on 4 vCPUs (AMD EPYC, AMD EPYC 9755).", "single points in r²SCAN, with the search for lower states, in our DFT code, 4 runs (108 atoms): 90 to 244 s each on 8 vCPUs (AMD EPYC, AMD EPYC 9755, Intel Xeon).", "single points in r²SCAN, then r²SCAN+rVV10, then PBEsol, with the search for lower states, in our DFT code, 8 runs (108 to 109 atoms): 116 to 240 s each on 8 vCPUs (AMD EPYC, AMD EPYC 9755).", "single points in HSE06, then DD-PBE0, with the search for lower states, in our DFT code, 4 runs (108 atoms): 16 to 25 s each on one H200.", "single points in HSE06, then DD-PBE0, with the search for lower states, in our DFT code, 4 runs (109 atoms): 18 to 23 s each on one H100.", "the free atom in r²SCAN, in our DFT code (1 atoms): 54 s on 8 vCPUs (AMD EPYC).", "the free atom in r²SCAN+rVV10, in our DFT code (1 atoms): 56 s on 8 vCPUs (AMD EPYC).", "the free atom in PBEsol, in our DFT code (1 atoms): 7 s on 8 vCPUs (AMD EPYC).", "the free atom in HSE06, in our DFT code (1 atoms): 33 s on 8 vCPUs (AMD EPYC).", "the free atom in DD-PBE0, in our DFT code (1 atoms): 67 s on 8 vCPUs (Intel Xeon).", "the guest's own crystal, relaxed in r²SCAN, in our DFT code (1 atoms): 35 s on 8 vCPUs (AMD EPYC).", "the guest's own crystal, relaxed in r²SCAN+rVV10, in our DFT code (1 atoms): 47 s on 8 vCPUs (AMD EPYC).", "the guest's own crystal, relaxed in PBEsol, in our DFT code (1 atoms): 14 s on 8 vCPUs (AMD EPYC)."]}